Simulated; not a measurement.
{"formula": "Bi2CoPd3O8", "space_group": "P-1", "property": "optical response and colour of a metal", "method": {"name": "r²SCAN+U (U = 2.3 eV on Co)", "program": "dft", "known_error": "In our tests on 21 metals, its reflectance near 633 nm missed the measured one by 4 percentage points in the median, but by 19 to 28 in copper, TiN and AuAl₂, and in an earlier test by 38 in VN."}, "notes": ["The spectrum is that of independent particles, without local fields or spin–orbit coupling. The free electrons' damping isn't calculated, but taken as 0.1 eV. The transitions between bands are smeared by 0.1 eV, and their lifetimes, which would smooth peaks and dips, are left out.", "A reflectance is a flat surface's at normal incidence, and the colour is that of its mirror reflection in daylight. They and ε are means over polarisations. The film is free-standing and has that mean ε, and the sunlight is AM1.5G. The sphere is far smaller than the wavelength, and a value for a range is a mean over photon energy.", "The lowest plasmon is taken as the first energy at which ε₁ rises through zero with an ε₂ under 2, or under 5 if that zero is sharp. The strongest peak of energy loss can lie far higher. Over 8 eV ε₁ often grazes zero, so the plasmon can be many eV wide, and another zero could have counted. Its energy hasn't been tested against measurement."], "caution": "The crystal's structure or ground state is in some doubt; see the notes after the results.", "values": {"unscreened_plasma_energy_of_free_electrons_eV": 2.36, "least_unscreened_plasma_energy_over_polarisations_eV": 0.57, "polarisation_of_plasmon_and_onset": "in the direction in which the crystal conducts best", "lowest_plasmon_eV": 9.53, "interband_onset_eV": null, "reflectance_percent": {"450 nm": 31, "550 nm": 28, "633 nm": 27, "650 nm": 27}, "permittivity_at_633_nm": {"ε1": 9.2, "ε2": 3.3}, "interband_ε2": {"0.5 eV": 5.2, "0.75 eV": 2.0, "1 eV": 1.1, "1.25 eV": 1.3, "1.5 eV": 1.8, "2 eV": 3.3, "3 eV": 7.0, "5 eV": 9.1}, "colour_CIELAB": {"L*": 60, "a*": 1, "b*": -4, "C*": 4}, "sunlight_absorbed_by_an_opaque_piece_percent": 67, "daylight_through_a_10_nm_film_percent": 59, "width_of_hyperbolic_range_eV": 0.97, "absorption_of_a_small_sphere_in_water_um2_per_um3": {"400 to 700 nm": 7.0, "700 to 1350 nm": 7.8}, "mean_interband_ε2_from_800_to_2500_nm": 1.9}, "structure": {"cell": {"a": 5.433, "b": 5.915, "c": 6.503, "alpha": 114.77, "beta": 96.78, "gamma": 109.14}, "sites": [["Bi", "2i", 0.3623, 0.7546, 0.6592], ["Co", "1a", 0, 0, 0], ["Pd", "1b", 0, 0, 0.5], ["Pd", "1c", 0, 0.5, 0], ["Pd", "1e", 0.5, 0.5, 0], ["O", "2i", 0.0213, 0.3534, 0.231], ["O", "2i", 0.1376, 0.903, 0.2199], ["O", "2i", 0.3405, 0.358, 0.6514], ["O", "2i", 0.3644, 0.1445, 0.9942]], "relaxed_in": "r²SCAN+U (U = 2.3 eV on Co)", "starting_structure": "a guess, made by putting other elements into another crystal's structure, and relaxing or resizing it with learned potentials"}, "ground_state": {"method": "r²SCAN+U", "program": "dft", "energy_above_hull_meV_per_atom": 0, "magnetic_order": "none"}, "notes_on_the_results": {"notes": ["The free electrons' plasma energy is 2.36 eV (4.0 along a, 0.8 at 27° from b and 0.6 at 49° from c). The plasmon is given for light polarised in the direction in which the crystal conducts best. That polarisation's ε₁ first rises through zero at 1.42 eV, but with an ε₂ of 2.6 that is too damped to count as a plasmon. With such a loss a zero counts only if its width is under a fifth of its energy, and this one's width is 0.41 eV. The lowest zero that is sharp, or has little loss, is the plasmon at 9.53 eV.", "Up to 8 eV, the mean ε₂ of the transitions between bands has local peaks of 9.2 at 3.6 eV and 9.1 at 5.0 eV. For light polarised in the direction in which the crystal conducts best, the ε₂ of the transitions between bands is already over 1 at 0.3 eV, the lowest energy that is looked at, so no onset is given. A clear window, in which it stays under 1 just above the plasmon, is looked for only where the plasmon lies under 5 eV.", "At 633 nm, by axis, ε is 3.9 + 3.2i at 8° from a, 12 + 2.8i nearly perpendicular to the ab plane and 12 + 3.8i at 16° from b. Depending on the polarisation, the reflectance runs from 18 to 32%, a contrast of 15 points by the unrounded values.", "Between 0.5 and 5 eV, a small sphere of it in water absorbs with its most prominent peak at 1.23 eV, where its cross-section for each volume is 19 μm² per μm³ and ε is −3.3 + 2.4i for the polarisation that absorbs most. By 5 eV that cross-section has risen further, to 37. The sphere's plasmon needs ε₁ near −3.5 and a small ε₂.", "From 0.3 eV, the lowest energy that is looked at, to 1.27 eV the crystal is hyperbolic: ε₁ is negative for one polarisation and positive for another, and in both larger in size than ε₂. The loss matters least at 0.72 eV, where ε is −27 + 7.9i along a and 9.4 + 1.3i at 55° from b. Its upper end is set by the negative ε₁, and just beyond it ε is −2.3 + 2.4i at 3° from a.", "Correlation, which makes the electrons of a narrow d band heavier, is left out, so the real plasma energies are probably lower. Its free electrons move almost only along one direction. Such a metal often opens a gap by a Peierls distortion, which needs a larger cell or less symmetry than the relaxation allows.", "The remaining notes are on the crystal's structure and ground state.", "The ground state's Fermi level lies about 0.8 eV below a gap of about 0.5 eV, with 1 hole between them for every 14 atoms.", "The crystal comes out as a metal with its U, which suits insulators: a U favours moments, and an order of charges or orbitals that would open a gap can be missed."]}, "run_times": {"this_property": ["r²SCAN+U single point with independent-particle optics (14 atoms, 576 k-points, 150 bands, k·p interpolation between the k-points): 2.1 min on 16 vCPUs (AMD EPYC)."]}}